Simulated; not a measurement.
{"formula": "Pb2ZrTiO6", "space_group": "Cc", "property": "electric field gradients and quadrupole couplings", "method": {"name": "r²SCAN", "program": "dft", "known_error": "In our tests on 74 crystals, 83 quadrupole couplings of various elements lay typically 10% from the measured ones, and within 25% four times in five, though small ones can be far off."}, "notes": ["The gradients are for atoms at rest. Vzz is the tensor's principal value of largest size. A coupling is the size of eQVzz/h, for the isotope's tabulated quadrupole moment Q (Stone, IAEA, INDC(NDS)-0833, 2021). A site's number counts its element's sites in the structure's order.", "Spin–orbit coupling is left out, which can move the gradients at and beside Pb. In our tests it moved some heavy elements' by next to nothing, and Bi's in Bi₂Se₃ by over half.", "We haven't compared a gradient at Pb1, Pb2, Pb3 and Pb4 with measurement, so the known error doesn't cover it.", "The remaining notes are on the crystal's structure and ground state.", "In a wide-gap oxide of Ti, V, Nb, Ta, Mo or W, the gap in r²SCAN is typically 0 to 15% below the measured edge of absorption, by our tests.", "With spin–orbit coupling a gap in r²SCAN is usually too narrow, so it needn't be nearer the real one than the gap without."], "caution": "Some of these results are doubtful; see the notes after them.", "values": {"sites": {"Pb1": {"Vzz_1e21_V_per_m2": -24.7, "asymmetry": 0.33}, "Pb2": {"Vzz_1e21_V_per_m2": -19.6, "asymmetry": 0.12}, "Pb3": {"Vzz_1e21_V_per_m2": -23.0, "asymmetry": 0.11}, "Pb4": {"Vzz_1e21_V_per_m2": -20.7, "asymmetry": 0.28}, "Zr1": {"Vzz_1e21_V_per_m2": -7.11, "asymmetry": 0.68, "isotope": "91Zr", "quadrupole_coupling_size_MHz": 30.2, "highest_NQR_line_MHz": 8.44}, "Zr2": {"Vzz_1e21_V_per_m2": 7.05, "asymmetry": 0.65, "isotope": "91Zr", "quadrupole_coupling_size_MHz": 30.0, "highest_NQR_line_MHz": 8.42}, "Ti1": {"Vzz_1e21_V_per_m2": 4.01, "asymmetry": 0.43, "Vzz_axis": "at 29° to its shortest bond (to O)", "isotope": "49Ti", "quadrupole_coupling_size_MHz": 23.9, "highest_NQR_line_MHz": 5.03}, "Ti2": {"Vzz_1e21_V_per_m2": 3.34, "asymmetry": 0.72, "Vzz_axis": "at 65° to its shortest bond (to O)", "isotope": "49Ti", "quadrupole_coupling_size_MHz": 19.9, "highest_NQR_line_MHz": 4.03}, "O1": {"Vzz_1e21_V_per_m2": 1.37, "asymmetry": 0.63, "isotope": "17O", "quadrupole_coupling_size_MHz": 0.85, "highest_NQR_line_MHz": 0.239}, "O2": {"Vzz_1e21_V_per_m2": -1.93, "asymmetry": 0.6, "isotope": "17O", "quadrupole_coupling_size_MHz": 1.19, "highest_NQR_line_MHz": 0.337}, "O3": {"Vzz_1e21_V_per_m2": 1.35, "asymmetry": 0.46, "isotope": "17O", "quadrupole_coupling_size_MHz": 0.834, "highest_NQR_line_MHz": 0.241}, "O4": {"Vzz_1e21_V_per_m2": -1.31, "asymmetry": 0.54, "isotope": "17O", "quadrupole_coupling_size_MHz": 0.813, "highest_NQR_line_MHz": 0.232}, "O5": {"Vzz_1e21_V_per_m2": -1.08, "asymmetry": 0.94, "isotope": "17O", "quadrupole_coupling_size_MHz": 0.669, "highest_NQR_line_MHz": 0.179}, "O6": {"Vzz_1e21_V_per_m2": -1.7, "asymmetry": 0.83, "isotope": "17O", "quadrupole_coupling_size_MHz": 1.05, "highest_NQR_line_MHz": 0.286}, "O7": {"Vzz_1e21_V_per_m2": -1.93, "asymmetry": 0.12, "isotope": "17O", "quadrupole_coupling_size_MHz": 1.19, "highest_NQR_line_MHz": 0.357}, "O8": {"Vzz_1e21_V_per_m2": 1.8, "asymmetry": 0.88, "isotope": "17O", "quadrupole_coupling_size_MHz": 1.12, "highest_NQR_line_MHz": 0.301}, "O9": {"Vzz_1e21_V_per_m2": -1.45, "asymmetry": 0.33, "isotope": "17O", "quadrupole_coupling_size_MHz": 0.899, "highest_NQR_line_MHz": 0.264}, "O10": {"Vzz_1e21_V_per_m2": 1.85, "asymmetry": 0.84, "isotope": "17O", "quadrupole_coupling_size_MHz": 1.14, "highest_NQR_line_MHz": 0.31}, "O11": {"Vzz_1e21_V_per_m2": 1.23, "asymmetry": 0.55, "isotope": "17O", "quadrupole_coupling_size_MHz": 0.763, "highest_NQR_line_MHz": 0.217}, "O12": {"Vzz_1e21_V_per_m2": -1.0, "asymmetry": 0.8, "isotope": "17O", "quadrupole_coupling_size_MHz": 0.62, "highest_NQR_line_MHz": 0.17}}}, "structure": {"cell": {"a": 11.705, "b": 11.533, "c": 8.105, "beta": 90.77}, "sites": [["Pb", "4a", -0.0133, 0.0025, -0.0033], ["Pb", "4a", 0, 0.4952, 1], ["Pb", "4a", 0.2409, 0.2572, 0.0017], ["Pb", "4a", 0.2436, 0.2557, 0.4918], ["Zr", "4a", 0.0159, 0.2474, 0.7294], ["Zr", "4a", 0.2653, 0.0022, 0.2283], ["Ti", "4a", 0.0086, 0.246, 0.2319], ["Ti", "4a", 0.2611, 0.4982, 0.2378], ["O", "4a", 0.0338, 0.2599, 0.9815], ["O", "4a", 0.0393, 0.2432, 0.4643], ["O", "4a", 0.1518, 0.1338, 0.2075], ["O", "4a", 0.1592, 0.3785, 0.7105], ["O", "4a", 0.1631, 0.3767, 0.2227], ["O", "4a", 0.1607, 0.1377, 0.7253], ["O", "4a", 0.2842, 0.4972, 0.9678], ["O", "4a", 0.2923, 0.0151, 0.4749], ["O", "4a", 0.4057, 0.3729, 0.7128], ["O", "4a", 0.4068, 0.1192, 0.2029], ["O", "4a", 0.4039, 0.3874, 0.2187], ["O", "4a", 0.4163, 0.1241, 0.729]], "relaxed_in": "r²SCAN", "starting_structure": "a calculated one from the Open Quantum Materials Database"}, "ground_state": {"method": "r²SCAN", "program": "dft", "energy_above_hull_meV_per_atom": 31, "magnetic_order": "none"}, "notes_on_the_results": {"notes": ["Where the asymmetry is near 1, Vzz's sign and axis say little.", "The remaining notes are on the crystal's structure and ground state.", "Another structure of this formula, one from the Materials Project in space group P4mm, lies 10 meV per atom below the crystal.", "The ground state's band edges weren't searched for again with spin–orbit coupling, so its gap with that may be too wide."]}, "run_times": {"this_property": ["r²SCAN single point with electric field gradients (40 atoms, 80 k-points): 47 s on 16 vCPUs (AMD EPYC)."]}}